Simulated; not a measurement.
{"formula": "Sc2O2IBr", "space_group": "C2/m", "property": "spin–orbit splittings at the band edges", "method": {"name": "r²SCAN with spin–orbit coupling", "program": "dft", "known_error": "In our tests on 11 semiconductors with no atom heavier than tellurium, r²SCAN's split-off energies were typically 5% under the measured ones (in Carrier and Wei, arXiv:cond-mat/0403409), while its gaps are usually too narrow, and its spin splittings have had only one test against measurement (Sakano et al., arXiv:1205.3005)."}, "notes": ["The bands, and so the gap, were made self-consistent with spin–orbit coupling, with no atom moved.", "The crystal has an inversion, which with time reversal keeps every level twofold, so no band's spins are split.", "Coordinates of k are in the reciprocal axes of the conventional cell.", "The remaining notes are on the crystal's structure and ground state.", "The gap in r²SCAN+rVV10 is typically 20 to 30% too narrow, by our tests.", "With spin–orbit coupling a gap in r²SCAN+rVV10 is usually too narrow, so it needn't be nearer the real one than the gap without."], "values": {"r²SCAN_gap_without_the_coupling_eV": 2.94, "r²SCAN_gap_with_the_coupling_eV": 2.79, "valence_top_at": "Γ", "conduction_bottom_at": "near k = (0.04, 0.51, −0.5)", "valence_spin_splitting_meV": 0, "valence_spin_splitting_coefficient_α_eV_Å": 0, "conduction_spin_splitting_meV": 0, "conduction_spin_splitting_coefficient_α_eV_Å": 0}, "structure": {"cell": {"a": 18.515, "b": 3.82, "c": 7.094, "beta": 93.04}, "sites": [["Sc", "4i", 0.196, 0, 0.1166], ["Sc", "4i", 0.1985, 0, 0.6189], ["O", "4i", 0.2555, 0, 0.3715], ["O", "4i", 0.2575, 0, 0.8807], ["I", "4i", 0.4058, 0, 0.6459], ["Br", "4i", 0.0883, 0, 0.8486]], "relaxed_in": "r²SCAN+rVV10", "starting_structure": "a calculated one, made by putting other elements into a structure from the Materials Project or the Crystallography Open Database and relaxing it with the learned potential PET-OMat"}, "ground_state": {"method": "r²SCAN+rVV10", "program": "dft", "energy_above_hull_meV_per_atom": 0, "magnetic_order": "none"}, "notes_on_the_results": {"notes": ["Without the coupling, neither edge is a threefold level that lies clear of the other bands, so no split-off energy is given."]}, "run_times": {"this_property": ["r²SCAN single point, 2 runs (12 atoms): 8 s (36 k-points) and 18 s (160 k-points) on 4 vCPUs (AMD EPYC).", "r²SCAN single point with band energies (12 atoms, 36 k-points, bands at 89 k-points): 7 s on 16 vCPUs (AMD EPYC).", "r²SCAN single point with band energies (12 atoms, 36 k-points, bands at 39 k-points): 15 s on 4 vCPUs (AMD EPYC).", "r²SCAN+SOC single point with band energies (12 atoms, 36 k-points, with a search for the band edges over many further k-points): 20 s on 16 vCPUs (Intel Xeon).", "Together these used 9.9 vCPU-minutes."]}}